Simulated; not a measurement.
{"formula": "C13H18ClNO2", "space_group": "P-1", "property": "orbital make-up of the electronic states", "method": {"name": "r²SCAN+rVV10, with Löwdin's projections of the states", "program": "our DFT code", "known_error": "In our tests on 61 crystals, our DFT code and VASP agreed within 0.05 eV on a centre and 1 point on a share nine times in ten, but another choice of orbitals often changes a share by 10 to 60% of itself, and typically moves a centre by 0.1 eV, or by 0.3 for an early metal's d and 0.7 for a metal's p."}, "notes": ["Our DFT code projects the states on free atoms' orbitals, made orthogonal by Löwdin's method, and our own script averages over energy, so counts and shares are approximate.", "A shell's centre is the mean energy of the middle 80% of its filled states, over all its element's atoms, and its marks are the means around their 10% and 90% points. Its count includes its share of the bonds, so a formally empty shell has one too.", "What a shell has below the lowest energy that is counted, as in the 2s bands of N, O and F, is left out, so its count can be short.", "Energies are from the valence-band top, and states are counted down to −12 eV. A shell may have gaps between its marks, so its centre is a mean and needn't be a level. Weight in a distant band can pull a mark far out, and the centre too.", "The shares of the highest filled and the lowest empty state are means over any states that are degenerate with them. Those within 0.3 eV can differ, since a flatter band nearby can outweigh that state.", "The rest of the states lies in shells that aren't named, such as most elements' outer s, or in no orbital, as between the atoms.", "The remaining notes are on the crystal's structure and ground state.", "In a crystal of molecules, the gap in r²SCAN+rVV10 was typically 35 to 45% narrower than by G₀W₀ in our tests."], "values": {"filled_shells": {"C 2p": {"electrons_per_atom": 2.8, "centre_eV": -4.65, "lower_mark_eV": -8.9, "upper_mark_eV": -1.4}, "H 1s": {"electrons_per_atom": 0.7, "centre_eV": -5.35, "lower_mark_eV": -9.8, "upper_mark_eV": -2.5}, "O 2p": {"electrons_per_atom": 4.7, "centre_eV": -2.36, "lower_mark_eV": -6.4, "upper_mark_eV": -0.2}, "N 2p": {"electrons_per_atom": 4.0, "centre_eV": -6.75, "lower_mark_eV": -9.1, "upper_mark_eV": -3.0}, "Cl 3p": {"electrons_per_atom": 5.1, "centre_eV": -3.24, "lower_mark_eV": -6.6, "upper_mark_eV": -1.6}}, "shares_within_0.3_eV_of_the_valence_band_top_percent": {"C 2p": 47, "O 2p": 44, "Cl 3p": 5, "N 2p": 2, "H 1s": 1, "the rest": 1}, "shares_within_0.3_eV_of_the_conduction_band_bottom_percent": {"C 2p": 85, "O 2p": 9, "Cl 3p": 2, "H 1s": 1, "the rest": 4}, "shares_of_the_highest_filled_state_percent": {"C 2p": 72, "O 2p": 17, "Cl 3p": 9, "N 2p": 1, "the rest": 1}, "shares_of_the_lowest_empty_state_percent": {"C 2p": 85, "O 2p": 8, "Cl 3p": 2, "the rest": 4}}, "structure": {"cell": {"a": 5.464, "b": 7.309, "c": 16, "alpha": 84.07, "beta": 89.76, "gamma": 71.96}, "sites": [["C", "2i", 0.0334, 0.1831, 0.3382], ["C", "2i", 0.0735, 0.7096, 0.747], ["C", "2i", 0.0754, 0.642, 0.373], ["C", "2i", 0.1242, 0.2501, 0.1849], ["C", "2i", 0.1291, 0.1653, 0.7837], ["C", "2i", 0.132, 0.7233, 0.2242], ["C", "2i", 0.167, 0.7751, 0.5942], ["C", "2i", 0.1811, 0.2453, 0.6367], ["C", "2i", 0.2292, 0.6279, 0.3034], ["C", "2i", 0.2522, 0.7853, 0.0749], ["C", "2i", 0.2842, 0.1493, 0.7144], ["C", "2i", 0.3083, 0.7079, 0.1549], ["C", "2i", 0.4543, 0.7636, 0.0106], ["H", "2i", 0.0894, 0.5171, 0.9018], ["H", "2i", 0.0556, 0.8645, 0.0537], ["H", "2i", 0.0909, 0.8557, 0.5337], ["H", "2i", 0.1023, 0.0273, 0.3332], ["H", "2i", 0.1359, 0.7269, 0.9136], ["H", "2i", 0.1405, 0.3151, 0.0531], ["H", "2i", 0.1428, 0.5535, 0.7421], ["H", "2i", 0.1534, 0.5678, 0.4338], ["H", "2i", 0.201, 0.2236, 0.3567], ["H", "2i", 0.2121, 0.0889, 0.8438], ["H", "2i", 0.2072, 0.0949, 0.1809], ["H", "2i", 0.2396, 0.7521, 0.7657], ["H", "2i", 0.2326, 0.6213, 0.5852], ["H", "2i", 0.2824, 0.3069, 0.1963], ["H", "2i", 0.3355, 0.8156, 0.6114], ["H", "2i", 0.4305, 0.5418, 0.3104], ["H", "2i", 0.4849, 0.0624, 0.72], ["H", "2i", 0.5086, 0.6279, 0.171], ["O", "2i", 0.3111, 0.2966, 0.9654], ["O", "2i", 0.3798, 0.807, 0.9343], ["N", "2i", 0.0051, 0.3365, 0.1014], ["Cl", "2i", 0.3778, 0.2215, 0.5503]], "relaxed_in": "r²SCAN+rVV10", "starting_structure": "a measured one from the Crystallography Open Database"}, "ground_state": {"method": "r²SCAN+rVV10", "program": "our DFT code", "energy_above_hull_meV_per_atom": 156, "magnetic_order": "none"}, "run_times": {"this_property": ["Our DFT code, r²SCAN+rVV10 single point with density of states (70 atoms, 60 k-points, 352-point k-mesh for the density of states): 1.9 min on 16 vCPUs (AMD EPYC)."]}}